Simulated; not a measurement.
{"material": "amorphous Si₃₄Se₆₆", "nominal_atomic_percent": {"Se": 66.0, "Si": 34.0}, "how_its_cells_were_made": "A learned potential (a NEP) cooled 6 melts of about 100 atoms (starting temperature 1200 K) at 0.7 K/ps, under 0.3 GPa, and another, PET-MAD, annealed them. VASP, in r²SCAN+rVV10 without spin, then relaxed each glass's atoms and volume at 0 K. The melts were cooled under a load, which was chosen to bring six trial glasses near their measured densities. So fast a quench leaves more disorder than a real glass has, and the composition may really crystallise or unmix.", "cell": "Number 3 of 6. One cell's values scatter about the glass's.", "atoms_in_the_cell": {"Se": 66, "Si": 34}, "structure": {"method": "A learned potential's quench, last relaxed in r²SCAN+rVV10 by our DFT code.", "cubic_cell_side_angstrom": 14.49, "positions_angstrom": {"Se": [[5.89, 11.73, 11.7], [9.39, 6.55, 7.53], [3.91, 12.88, 2.74], [11.82, 12.17, 5.06], [7.48, 9.21, 5.25], [9.41, 11.43, 12.99], [7.32, 4.58, 3.44], [8.06, 3.38, 9.11], [3.91, 10.35, 4.98], [8.84, 1.21, 2.86], [12.99, 7.91, 7.87], [0.35, 9.67, 5.08], [5.85, 5.56, 6.59], [5.94, 11.34, 14.06], [6.93, 12.95, 4.54], [5.54, 7.96, 2.2], [12.13, 14.19, 8.16], [9.81, 0.92, 13.64], [5.98, 11.75, 7.62], [10.93, 8.66, 4.79], [2.17, 5.75, 13.11], [13.87, 13.54, 14.17], [2.47, 7.36, 6.89], [10.5, 10.76, 8.23], [2.55, 11.73, 13.42], [5.85, 1.2, 6.98], [8.18, 8.06, 14.39], [0.99, 2.3, 11.86], [13.41, 4.66, 14.19], [0.18, 14.0, 3.45], [3.05, 3.2, 6.08], [0.31, 4.93, 7.65], [5.98, 0.43, 0.16], [4.6, 4.05, 0.94], [10.64, 8.1, 10.94], [13.14, 10.31, 2.18], [7.91, 11.08, 2.09], [1.05, 5.64, 3.9], [12.45, 1.91, 1.78], [1.31, 0.72, 8.3], [13.14, 1.96, 11.55], [3.06, 11.41, 9.68], [1.72, 8.13, 10.04], [4.02, 5.28, 9.83], [2.39, 1.02, 0.46], [9.15, 7.78, 2.05], [9.81, 4.28, 0.85], [14.4, 11.58, 7.72], [4.87, 1.53, 3.57], [10.38, 4.29, 11.74], [13.36, 10.26, 10.63], [2.21, 8.92, 1.82], [3.77, 0.21, 11.19], [11.31, 10.4, 13.93], [5.36, 8.63, 8.6], [0.15, 13.32, 10.99], [11.98, 5.37, 5.2], [4.45, 8.47, 12.13], [13.91, 2.5, 5.33], [13.6, 5.68, 10.82], [11.12, 13.17, 1.79], [7.15, 3.41, 12.78], [11.66, 3.55, 8.56], [8.83, 14.19, 7.75], [13.9, 8.3, 13.61], [9.25, 2.94, 5.87]], "Si": [[3.73, 12.46, 11.59], [5.21, 3.76, 3.15], [4.27, 4.85, 5.06], [12.68, 10.13, 4.43], [9.65, 4.24, 7.7], [12.21, 9.14, 12.25], [1.65, 12.56, 2.4], [12.62, 4.08, 12.13], [13.17, 14.23, 1.74], [6.08, 11.01, 5.45], [4.25, 0.42, 1.66], [6.38, 2.69, 0.33], [12.19, 12.06, 7.3], [4.36, 6.66, 7.99], [8.0, 1.82, 7.44], [10.49, 0.82, 1.35], [6.87, 13.65, 6.72], [1.03, 4.12, 5.64], [11.36, 7.15, 6.46], [3.08, 6.81, 11.29], [12.96, 4.02, 6.77], [3.76, 8.57, 3.5], [1.58, 0.53, 10.57], [7.44, 9.01, 2.97], [14.42, 6.22, 12.86], [11.8, 9.25, 9.33], [2.91, 6.7, 4.75], [9.34, 3.15, 13.42], [1.58, 13.38, 0.22], [3.72, 9.27, 10.12], [7.96, 10.37, 14.39], [0.83, 10.37, 2.92], [8.11, 3.15, 1.89], [14.25, 13.61, 8.76]]}}, "density": {"method": "The volume that VASP's r²SCAN+rVV10 gave after the learned potential's quench.", "known_error": "It was about 4% under the measured density in 32 chalcogenide glasses and films.", "g_per_cm3": 3.37}, "thermal_conductivity": {"method": "Calculated by the harmonic theory of Allen and Feldman, in r²SCAN+rVV10 without spin, by our plane-wave PAW DFT code. That relaxed the cell's atoms again at its volume, to 0.003 eV/Å, and found its force constants by perturbation theory, at 300 eV and Γ. They were interpolated to 4×4×4 wavevectors, with the long-ranged forces of the Born charges. A mode's diffusivity sums its couplings to the others by the heat flux, and we gave that sum's delta function a Gaussian's standard deviation of 0.51 meV, which is four spacings of the lower half of the modes. The modes have Bose–Einstein statistics, and the structure is frozen at every temperature. Anharmonicity, the long free paths of sound waves, any electrons' heat and a film's interfaces are left out.", "known_error": "It usually reads low, and it failed its check on changes. For about 35 chalcogenide glasses and films at room temperature, it gave a median of about 0.75 of the measured value, and 0.6 to 1.15 for eight in ten. Most bulk selenides read about 0.7, as did Ge₂Sb₂Te₅, the best-measured film, while one laboratory's films and two Te-rich glasses mostly read high. It followed the changes among bulk Ge–Ga–Se glasses, but among like tellurides it did worse than assuming none. Other temperatures are unchecked, and many such glasses soften or crystallise below 600 K.", "at_300_k_w_per_m_k": 0.181, "along_x_y_and_z_at_300_k_w_per_m_k": [0.21, 0.189, 0.142], "by_temperature_w_per_m_k": {"100 K": 0.141, "150 K": 0.158, "200 K": 0.169, "250 K": 0.176, "300 K": 0.181, "400 K": 0.186, "500 K": 0.189, "600 K": 0.19}}, "dielectric_response": {"method": "Perturbation theory in r²SCAN+rVV10 by our DFT code, on one shifted k-point, with the ions' part from the harmonic modes at Γ. One soft mode can dominate that part in a cell.", "known_error": "These weren't checked against measurements, and defect levels in a quenched cell's gap can inflate them. In 99 chalcogenide cells the electronic constant was a median 6% above that of a method in VASP, and the static one 9%.", "electronic_dielectric_constant": 4.81, "static_dielectric_constant": 6.03, "mean_born_charges_e": {"Se": -1.06, "Si": 2.07}}, "run_times": ["r²SCAN+rVV10 relaxation, perturbation theory with a field and Allen–Feldman sums in our DFT code (100 atoms): 920 s on 16 vCPUs (AMD EPYC)."]}